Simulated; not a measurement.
{"formula": "Li2WO3(TeO3)", "space_group": "P2_1/c", "property": "relaxed structure and ground state", "method": {"name": "MS2", "program": "VASP 6.6.1", "in_general": "The crystal is relaxed with density functional theory in VASP, a plane-wave PAW code, using MS2, a meta-GGA functional, with spin. DFT starts from a learned potential's guess (PET-MAD or PET-OMat) where that lies near the starting structure, and from the starting structure too where the guess goes far. A few collinear magnetic orders are tried wherever a moment survives, and the relaxation keeps the starting symmetry unless such an order lowers it. All this is at 0 K, for perfectly ordered crystals, without zero-point energy, spin–orbit coupling, a Hubbard U or long-range dispersion forces. VASP gives the energies, forces and stresses, and our own optimiser moves the atoms and the cell, with the stress corrected for the finite cutoff. In our tests, runs on one structure settled in states up to 0.17 eV per atom apart, and volumes were up to 8% too small."}, "structure": {"cell": {"a": 5.359, "b": 12.921, "c": 8.495, "beta": 125.07}, "sites": [["Li", "4e", 0.0445, 0.0672, 0.2392], ["Li", "4e", 0.2663, 0.1467, 0.0225], ["W", "4e", 0.4772, 0.0943, 0.7577], ["Te", "4e", 0.1786, 0.7027, 0.9304], ["O", "4e", 0.1494, 0.0581, 0.7571], ["O", "4e", 0.1871, 0.6936, 0.7045], ["O", "4e", 0.2274, 0.2492, 0.6941], ["O", "4e", 0.307, 0.0212, 0.1602], ["O", "4e", 0.3205, 0.0947, 0.5091], ["O", "4e", 0.3276, 0.6564, 0.4653]], "relaxed_in": "MS2", "starting_structure": "a measured one from the Crystallography Open Database", "before_relaxation": {"space_group": "P2_1/c", "cell": {"a": 5.395, "b": 12.944, "c": 8.527, "beta": 124.87}, "sites": [["Li", "4e", 0.043, 0.068, 0.2361], ["Li", "4e", 0.265, 0.146, 0.0212], ["W", "4e", 0.4721, 0.0929, 0.7549], ["Te", "4e", 0.1828, 0.7042, 0.9321], ["O", "4e", 0.1566, 0.0557, 0.7604], ["O", "4e", 0.1961, 0.6929, 0.7114], ["O", "4e", 0.2197, 0.2482, 0.6932], ["O", "4e", 0.3086, 0.0201, 0.1636], ["O", "4e", 0.3123, 0.0929, 0.5081], ["O", "4e", 0.331, 0.6574, 0.4691]]}}, "values": {"volume_Å3_per_atom": 12.04, "density_g_per_cm3": 5.81, "formation_energy_eV_per_atom": -1.92, "band_gap_eV": 3.69, "least_direct_gap_eV": 3.72, "magnetic_order": "none"}, "measured": ["Measured at 293 K: a = 5.395 Å, b = 12.944 Å, c = 8.527 Å and β = 124.87° (Nguyen and Halasyamani, Inorganic Chemistry, 2012; COD 4330276). The relaxed volume is 1.5% smaller. In the measured cell, the relaxed fractional coordinates put every atom within 0.06 Å of its measured place."], "notes_on_the_results": {"notes": ["Relaxed Li₂WO₃(TeO₃): space group P2_1/c, 40 atoms in the primitive cell, 12.04 Å³ per atom, 5.81 g/cm³", "Neighbours: Li1 has 5 O (4 at 1.92 to 2.08 and 1 at 2.68 Å) [1 more O at 3.00 Å]. Li2 has 5 O at 1.94 to 2.27 Å. W has 6 O (3 at 1.77 to 1.82 and 3 at 2.08 to 2.29 Å) [WO₆ octahedron, uneven bonds, angles 76 to 103°]. Te has 4 O (3 at 1.89 to 1.95 and 1 at 2.43 Å) [TeO₃ trigonal pyramid]. O1 has 1 W at 1.82 Å, 2 Li at 1.93 and 2.27 Å and 1 Te at 2.43 Å. O2 has 1 Te at 1.95 Å, 1 W at 2.08 Å and 1 Li at 2.15 Å. O3 has 1 Te at 1.89 Å, 2 Li at 2.08 and 2.68 Å and 1 W at 2.29 Å. O4 has 1 W at 1.77 Å and 2 Li at 1.94 and 1.97 Å. O5 has 1 W at 1.77 Å and 1 Li at 1.92 Å. O6 has 1 Te at 1.94 Å, 2 Li at 2.08 and 2.12 Å and 1 W at 2.11 Å. The shortest Li–Li distance is 2.89 Å and Li–W 3.12 Å.", "Formation energy: −1.920 eV per atom, from bcc Li (space group Im-3m), bcc W (space group Im-3m), trigonal Te (space group P3_121) and O₂ molecules.", "Magnetism: no moments survive from a start with parallel spins.", "Band gap (MS2): 3.69 eV, indirect, from Γ to a point near k = (0.02, 0, −0.37). The least direct gap is 3.72 eV, at Γ. Here k is in the reciprocal axes of the conventional cell."]}, "run_times": {"this_calculation": ["The learned potential PET-MAD, first guess at the structure, which DFT may not use (40 atoms): 13 s on 4 vCPUs (Intel Xeon).", "VASP, MS2 single point, 2 runs (40 atoms): 11 min (48 k-points) and 16 min (12 k-points, spin-polarised, light settings) on 16 vCPUs (AMD EPYC).", "The learned potential PET-OMat, finite-difference Hessian to precondition DFT's relaxation (40 atoms): 19 s on 4 vCPUs (Intel Xeon).", "VASP, MS2 relaxation (40 atoms, 12 k-points, 6 steps): 40 min on 16 vCPUs (AMD EPYC).", "VASP, MS2 single point with band energies (40 atoms, 20 k-points, bands at 103 k-points): 65 min on 16 vCPUs (AMD EPYC).", "Together these used 35 vCPU-hours."]}}